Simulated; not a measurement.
{"formula": "LaAg2Zn2", "space_group": "I4/mmm", "property": "relaxed structure and formation energy", "method": {"name": "r²SCAN", "program": "dft", "known_error": "On alloys and other crystals with few anions or none in our tests, it missed measured formation enthalpies by 0.05 eV per atom and volumes by 1.5% on average. Its competing phases and elements may have used any of our builds. Put on one zero, their energies agreed within 0.13 meV per atom in nine of ten, but about one magnetic run in fifty ended in another state."}, "notes": ["The hull is built from a list of measured and predicted phases of these elements, in the same method. Most of those were relaxed by a learned potential and then loosely by DFT, which in a few left the potential's cell as it was.", "In our tests the cohesive energies of 22 transition metals missed by 0.4 eV per atom on average, and a compound carries its elements' errors in proportion.", "The states at the Fermi level are averaged over about 0.1 eV.", "The formation energy is relative to double hcp La, fcc Ag and hcp Zn.", "Our list of phases has no other structure of this formula, so none was compared."], "structure": {"cell": {"a": 4.415, "c": 10.871}, "sites": [["La", "2a", 0, 0, 0], ["Ag", "4e", 0, 0, 0.3758], ["Zn", "4d", 0, 0.5, 0.25]], "relaxed_in": "r²SCAN", "before_relaxation": {"source": "a calculated one from the Alexandria database", "space_group": "I4/mmm", "cell": {"a": 4.354, "c": 11.484}, "sites": [["La", "2a", 0, 0, 0], ["Ag", "4e", 0, 0, 0.3811], ["Zn", "4d", 0, 0.5, 0.25]]}}, "values": {"formation_energy_eV_per_atom": -0.226, "energy_above_hull_meV_per_atom": 81, "cohesive_energy_eV_per_atom": 2.75, "band_gap_eV": 0.0, "states_at_fermi_level_per_eV_per_atom": 0.73, "unenhanced_sommerfeld_coefficient_mJ_per_K2_per_mol_of_atoms": 1.72, "density_g_per_cm3": 7.61, "volume_Å3_per_atom": 21.19, "magnetic_order": "none", "dimensions_of_bonding": 3, "is_polar": false, "nearest_neighbours_Å": {"Ag–Zn": 2.6, "La–Ag": 3.4}, "neighbours": {"La": "8 Ag at 3.40 Å and 8 Zn at 3.50 Å", "Ag": "4 Zn at 2.60 Å, 1 Ag at 2.70 Å and 4 La at 3.40 Å", "Zn": "4 Ag at 2.60 Å, 4 Zn at 3.12 Å and 4 La at 3.50 Å"}, "lowest_mixture_of_other_formulas": [{"formula": "La14Ag51", "space_group": "P-6", "share_of_atoms": 0.426, "formation_energy_eV_per_atom": -0.253, "structure_is_from": "the Materials Project"}, {"formula": "LaZn4", "space_group": "Cmcm", "share_of_atoms": 0.377, "formation_energy_eV_per_atom": -0.372, "structure_is_from": "the Materials Project"}, {"formula": "LaAg2Zn3", "space_group": "P6/mmm", "share_of_atoms": 0.197, "formation_energy_eV_per_atom": -0.294, "structure_is_from": "OQMD"}], "energy_above_that_mixture_meV_per_atom": 81}, "notes_on_the_results": {"notes": ["DFT reaches this structure both by itself and after a learned potential has taken the relaxation's first steps. No distortion of lower symmetry was looked for, except any that an order of spins or orbitals brings, so the crystal may be unstable against one.", "No lower state came from starting with parallel or opposed spins."]}, "run_times": {"relaxation_and_ground_state": ["The learned potential PET-MAD, first guess at the structure, which DFT may not use (5 atoms): 14 s on 4 vCPUs (AMD EPYC).", "r²SCAN single point, 9 runs: from 3 s (5 atoms, 288 k-points, light settings) to 18 s (10 atoms, 144 k-points, spin-polarised, light settings) on 4 vCPUs (Intel Xeon), summing to 98 s.", "r²SCAN single point (10 atoms, 144 k-points, spin-polarised, light settings): 9 s on 16 vCPUs (Intel Xeon).", "r²SCAN relaxation, 4 runs (5 atoms): from 8 s (147 k-points, 4 steps) to 25 s (400 k-points, 10 steps) on 4 vCPUs (Intel Xeon), summing to 56 s.", "r²SCAN single point with band energies (5 atoms, 400 k-points, bands at 184 k-points): 9 s on 4 vCPUs (Intel Xeon).", "Together these used 14 vCPU-minutes."]}}